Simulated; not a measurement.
{"formula": "CaNi5As3", "space_group": "Cmcm", "property": "electric field gradients and quadrupole couplings", "method": {"name": "r²SCAN", "program": "our DFT code", "known_error": "In our tests on 74 crystals, 83 quadrupole couplings of various elements lay typically 10% from the measured ones, and within 25% four times in five, though small ones can be far off."}, "notes": ["The gradients are for atoms at rest. Vzz is the tensor's principal value of largest size. A coupling is the size of eQVzz/h, for the isotope's tabulated quadrupole moment Q (Stone, IAEA, INDC(NDS)-0833, 2021). A site's number counts its element's sites in the structure's order."], "caution": "Some of these results are doubtful; see the notes after them.", "structure": {"cell": {"a": 3.676, "b": 12.1, "c": 11.729}, "sites": [["Ca", "4c", 0, 0.1618, 0.25], ["Ni", "4a", 0, 0, 0], ["Ni", "8f", 0, 0.194, 0.568], ["Ni", "8f", 0, 0.4524, 0.1443], ["As", "4c", 0, 0.8845, 0.25], ["As", "8f", 0, 0.3787, 0.5443]], "relaxed_in": "r²SCAN", "starting_structure": "a calculated one from the Alexandria database"}, "values": {"sites": {"Ca": {"Vzz_1e21_V_per_m2": -0.2, "asymmetry": 0.0, "isotope": "43Ca", "quadrupole_coupling_size_MHz": 0.194, "highest_NQR_line_MHz": 0.042}, "Ni1": {"Vzz_1e21_V_per_m2": -3.28, "asymmetry": 0.51, "isotope": "61Ni", "quadrupole_coupling_size_MHz": 12.9, "highest_NQR_line_MHz": 6.7}, "Ni2": {"Vzz_1e21_V_per_m2": -1.25, "asymmetry": 0.89, "isotope": "61Ni", "quadrupole_coupling_size_MHz": 4.91, "highest_NQR_line_MHz": 2.76}, "Ni3": {"Vzz_1e21_V_per_m2": -0.74, "asymmetry": 0.93, "isotope": "61Ni", "quadrupole_coupling_size_MHz": 2.89, "highest_NQR_line_MHz": 1.64}, "As1": {"Vzz_1e21_V_per_m2": 4.21, "asymmetry": 0.59, "Vzz_axis": "along b", "isotope": "75As", "quadrupole_coupling_size_MHz": 31.7, "highest_NQR_line_MHz": 16.7}, "As2": {"Vzz_1e21_V_per_m2": -3.02, "asymmetry": 0.02, "Vzz_axis": "along b (towards a neighbouring Ni)", "isotope": "75As", "quadrupole_coupling_size_MHz": 22.7, "highest_NQR_line_MHz": 11.4}}}, "ground_state": {"method": "r²SCAN", "program": "our DFT code", "energy_above_hull_meV_per_atom": 0, "magnetic_order": "none"}, "notes_on_the_results": {"notes": ["By Löwdin's projections, As1's p orbital along the axis of Vzz holds 1.31 electrons, and the two across it 1.31 each on average; As2's p orbital along the axis of Vzz holds 1.30 electrons, and the two across it 1.32 each on average. These counts move charge from anions to cations, so they compare only between sites with like neighbours, and to about 0.03 electron. In our tests an imbalance of under 0.2 electron followed the gradient poorly.", "The gradient at Ni1, Ni2 and Ni3 is less sure than the known error says. In our repeats of gradients over 0.3 × 10²¹ V/m² that passed our other checks, our DFT code's and VASP's sizes differed by over a quarter at 17 of 48 sites of Ni and 12 of 44 of Ir, against 4% of all others.", "At Ca, Ni1, Ni2 and Ni3, a coarser mesh of k-points may change the gradient by up to a quarter, or by 0.04 × 10²¹ V/m² where it is small.", "Where the asymmetry is near 1, Vzz's sign and axis say little."]}, "run_times": {"this_property": ["Our DFT code, r²SCAN single point with electric field gradients, 2 runs (18 atoms): 32 s (324 k-points) and 76 s (768 k-points) on 16 vCPUs (Intel Xeon).", "Our DFT code, r²SCAN single point (18 atoms, 324 k-points): 49 s on 16 vCPUs (Intel Xeon).", "Together these used 42 vCPU-minutes."]}}